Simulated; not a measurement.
{"formula": "LaAuGe", "space_group": "P6_3mc", "property": "vacancy", "of": {"defect": "Au vacancy", "charge": 0}, "method": {"name": "r²SCAN supercell, relaxed in a fixed cell", "program": "dft", "known_error": "In 25 pure metals the vacancy's energy was 0.3 eV from the measured one on average and up to 1.1 eV off; no alloy or metallic compound was checked, and of magnetic compounds only two oxides, whose O vacancies were 0.3 and 0.9 eV too high."}, "notes": ["It is in a supercell of 48 atoms that repeats every 11.3 Å.", "Its cell was run without spin, so no moment was looked for.", "In the compound the chemical potential of Au is at most its element's, and wherever it is lower, the vacancy costs less by as much.", "The values leave out spin–orbit coupling."], "values": {"formation_energy_with_its_atom_put_in_its_element_eV": 1.48, "the_same_with_no_atom_moved_eV": 1.63, "element_as": "fcc Au (space group Fm-3m)", "change_of_net_moment_muB": null}, "structure": {"cell": {"a": 4.484, "c": 8.246}, "sites": [["La", "2a", 0, 0, 0], ["Au", "2b", "1/3", "2/3", 0.2392], ["Ge", "2b", "1/3", "2/3", 0.7705]], "relaxed_in": "r²SCAN", "starting_structure": "a measured one from the Crystallography Open Database"}, "ground_state": {"method": "r²SCAN", "program": "dft", "energy_above_hull_meV_per_atom": 0, "magnetic_order": "none"}, "notes_on_the_results": {"notes": ["Relaxing moves the nearest atoms: 3 Ge by 0.07 Å inwards.", "A learned potential (PET-OMat) gave DFT its first guess, and found no other low minimum by pushing the atoms around this vacancy."]}, "run_times": {"this_property": ["The learned potential PET-OMat, relaxations of a supercell with a vacancy (47 atoms, 1 defect position): 34 s on 16 vCPUs (AMD EPYC).", "r²SCAN relaxation in a fixed cell, 2 runs (16 k-points, 5 steps): 56 s (47 atoms) and 62 s (48 atoms) on 16 vCPUs (AMD EPYC).", "r²SCAN single point, 2 runs (6 atoms): 5 s (128 k-points) and 44 s (1,000 k-points) on 4 vCPUs (AMD EPYC).", "r²SCAN single point, 2 runs (47 atoms): 29 s (16 k-points) and 2.5 min (5×5×5 k-mesh) on 16 vCPUs (AMD EPYC).", "Together these used 91 vCPU-minutes.", "Its runs, timed or not, include those on the perfect crystal, but not any shared ones behind its element's energy."]}}